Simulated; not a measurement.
{"formula": "Y4Pd15Sb", "space_group": "P4/mmm", "property": "Mössbauer parameters", "of": {"nucleus": "121Sb"}, "method": {"name": "r²SCAN", "program": "dft", "known_error": "In our tests its isomer shifts missed 16 measured ones by 0.5 mm/s on average, and its quadrupole couplings missed 83 measured ones of various elements, three of them Sb's, by 10% in the median."}, "notes": ["The parameters are for atoms at rest. Velocities are for the γ ray of 37.13 keV. The coupling is eQVzz, for the ground level's tabulated quadrupole moment Q of −543 mb (Stone, IAEA, INDC(NDS)-0833, 2021).", "The isomer shift is against InSb, from the density at the nucleus by a straight line that is fitted to the measured shifts of 16 sites. In our tests that line put InSb itself at +0.47 mm/s, and not at zero. How well it ranks similar crystals hasn't been tested.", "Spin–orbit coupling is left out, which can move the gradients at and beside Sb. In our tests it moved some heavy elements' by next to nothing, and Bi's in Bi₂Se₃ by over half."], "caution": "Some of these results are doubtful; see the notes after them.", "structure": {"cell": {"a": 4.086, "c": 20.327}, "sites": [["Y", "2g", 0, 0, 0.1986], ["Y", "2g", 0, 0, 0.3993], ["Pd", "1c", 0.5, 0.5, 0], ["Pd", "2e", 0, 0.5, 0.5], ["Pd", "2h", 0.5, 0.5, 0.1948], ["Pd", "2h", 0.5, 0.5, 0.3986], ["Pd", "4i", 0, 0.5, 0.0945], ["Pd", "4i", 0, 0.5, 0.2976], ["Sb", "1a", 0, 0, 0]], "relaxed_in": "r²SCAN", "starting_structure": "a guess, made by putting other elements into another crystal's structure, and relaxing or resizing it with learned potentials"}, "values": {"sites": {"Sb": {"isomer_shift_mm_per_s": 0.47, "quadrupole_coupling_mm_per_s": -0.18, "Vzz_1e21_V_per_m2": 0.4, "asymmetry": 0, "Vzz_axis": "along c"}}}, "ground_state": {"method": "r²SCAN", "program": "dft", "energy_above_hull_meV_per_atom": 7, "magnetic_order": "none"}, "notes_on_the_results": {"notes": ["At Sb, a coarser mesh of k-points changes the quadrupole coupling by 0.01 mm/s.", "By Löwdin's projections, Sb's valence shell holds 1.62 s and 3.09 p electrons, of which the p orbital along the axis of Vzz holds 1.02 electrons, and the two across it 1.03 each on average. These counts move charge from anions to cations, so they compare only between sites with like neighbours, and to about 0.03 electron. In our tests an imbalance of under 0.2 electron followed the gradient poorly. In a few test crystals an s electron was worth about −19 mm/s of shift, and a p electron +1."]}, "run_times": {"this_property": ["r²SCAN single point with electric field gradients, 2 runs (20 atoms): 16 s (576 k-points) and 26 s (288 k-points) on 16 vCPUs.", "r²SCAN single point (20 atoms, 676 k-points): 60 s on 16 vCPUs (Intel Xeon).", "Together these used 27 vCPU-minutes."]}}